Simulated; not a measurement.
{"property": "adsorption energy beyond DFT", "adsorbate": "AlCl3", "adsorbate_name": "aluminium trichloride", "adsorbate_formula": "AlCl3", "surface": "Ru(0001), with a full layer of H in fcc hollows", "series": ["Adsorption of the methylaluminium chlorides on Ru(0001), with a full layer of H in fcc hollows, changing the number of Cl", "Adsorption of compounds of Al on Ru(0001), with a full layer of H in fcc hollows, changing the ligands", "Adsorption of the compounds MCl3 on Ru(0001), with a full layer of H in fcc hollows, changing the central atom M", "Adsorption of AlCl3 on Ru(0001), changing how the surface is ended"], "definition": "The energy of the slab with one adsorbate, less those of the relaxed clean slab and the free adsorbate, so that a negative one means binding. It has no zero-point, thermal or spin–orbit term.", "slab": "The slab was cut from the bulk crystal, with 4 atomic layers. The lowest 2 are held at the bulk's places. Its cell has 64 Ru and 16 H, and one adsorbate on one side, which is 0.99 per nm².", "structures": "A value beyond DFT is from single points on r²SCAN+rVV10's lattice and structures, and not at its own minimum. The structure with the adsorbate is the lowest found in which it stays whole, from poses that learned potentials proposed. Its Al is bonded to 1 Ru of the surface.", "methods": {"RPA": "Exact exchange and the RPA's correlation on PBEsol's orbitals, with PAW, cutoffs of 570 eV for the orbitals and 200 eV for the response, and the DFT code's own corrections for that cutoff and for the mesh. It takes the whole slab, without spin, in a cell 22 Å high, with a shifted 2×2 mesh, and the free adsorbate in a box. The slab has Fermi–Dirac smearing of 0.1 eV.", "the functionals": "Plane-wave PAW DFT, with a dipole correction and Gaussian smearing of 0.2 eV, extrapolated to none. r²SCAN+rVV10 relaxed the slabs at a cutoff of 570 eV with a shifted 2×2 mesh, and their energies are single points with a shifted 3×3 mesh. rev-vdW-DF2 and vdW-DF2 each relaxed the lowest structure and its references again, with no search of its own (so a looser form may be lower in it) and with the slab scaled to its own lattice, at 510 eV (570 for vdW-DF2). The free adsorbate is in a box, at Γ with 0.01 eV of smearing. The DFT code's cutoffs are the middle of a smooth edge, and its single points have its search for lower electronic states. The slab's runs have no spin."}, "known_errors": {"beyond DFT": "This sort of face and adsorbate is unchecked against measurements. Against 16 measured energies of NH₃ and small organic molecules on Cu, Ag, Au and Pt, RPA erred by 0.12 eV (18%) on average, and missed our marks for changes between like cases; r²SCAN+rVV10 erred by 0.22 eV (31%) in the same cases. In tests of convergence alone, a finer mesh or a higher response cutoff moved the RPA by 0.01 eV (1%) on average.", "the functionals": "This sort of face wasn't checked against measurements. On others r²SCAN+rVV10 mostly bound small adsorbates too strongly, with mean errors of 23% for atoms, radicals and CO on bare metals, 31% for other molecules there and 41% on bare conducting compounds. Against the RPA on its own structures, on Cu, Ru, Mo and TiN, r²SCAN+rVV10 bound molecules more strongly by 0.42 eV on average (44%, in 38 cases), and atoms and radicals by 0.45 eV (12%, in 17). rev-vdW-DF2 did so by 21% and 13%. In 70 random cases, two searches that were at least as thorough as this one differed by over 0.05 eV in five (by up to 1.2 eV, or about 50%), and in a sixth only one of them found a minimum with the molecule whole. So a lower structure is missed in a few per cent or more. In 25 cases, 1.3 to 2 times the area moved the energy by 0.02 eV on average (1%), and 0.19 at most. On ten metallic faces two more held layers moved CO's and O's energies by 0.06 eV on average (2%), and by 0.13 at most."}, "notes": ["The energies count from a single molecule, but its vapour can be largely dimers or larger clusters, from which it would bind less strongly."], "adsorption_energy_eV": {"RPA": -0.4, "r²SCAN+rVV10": -0.75, "rev-vdW-DF2": -0.6, "vdW-DF2": -0.42}, "agreement": "All the methods agree on the sign.", "structure": {"about": "In Å, from the slab's nearest atom, with z along the outward normal.", "cell_ang": [[10.788, 0.0, 0.0], [-5.394, 9.343, 0.0], [0.0, 0.0, 28.0]], "adsorbate": ["Al 0.09 -1.46 1.81", "Cl 1.37 0.14 2.40", "Cl -1.92 -1.16 2.42", "Cl 0.85 -3.36 2.41"], "nearest_atoms_of_the_slab": ["H 0.00 0.00 0.00", "H 1.40 -2.14 0.00", "H -1.16 -2.26 0.00", "Ru 0.08 -1.47 -0.96", "H 2.84 0.08 -0.04", "H 0.05 -4.62 -0.04", "H -2.63 0.14 -0.04", "H 1.44 2.45 -0.01", "H 2.80 -4.60 -0.01", "H -3.98 -2.25 -0.01", "Ru 1.44 0.88 -1.05", "Ru 1.44 -3.81 -1.05", "Ru -2.63 -1.47 -1.05"]}, "run_times": ["the RPA on PBEsol's orbitals, in the DFT code, 2 runs (80 to 84 atoms): 154 to 156 s each on one H200.", "the RPA on PBEsol's orbitals, for the free adsorbate, in the DFT code (4 atoms): 21 s on one H100."]}